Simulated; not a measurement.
{"formula": "MgAg2Ga", "space_group": "P4/mmm", "property": "electric field gradients and quadrupole couplings", "method": {"name": "r²SCAN", "program": "dft", "known_error": "In our tests on 74 crystals, 83 quadrupole couplings of various elements lay typically 10% from the measured ones, and within 25% four times in five, though small ones can be far off."}, "notes": ["The gradients are for atoms at rest. Vzz is the tensor's principal value of largest size. A coupling is the size of eQVzz/h, for the isotope's tabulated quadrupole moment Q (Stone, IAEA, INDC(NDS)-0833, 2021)."], "caution": "Some of these results are doubtful; see the notes after them.", "values": {"sites": {"Mg": {"Vzz_1e21_V_per_m2": 0.3, "asymmetry": 0.0, "isotope": "25Mg", "quadrupole_coupling_size_MHz": 1.46, "highest_NQR_line_MHz": 0.437}, "Ag": {"Vzz_1e21_V_per_m2": -2.84, "asymmetry": 0.0}, "Ga": {"Vzz_1e21_V_per_m2": -3.81, "asymmetry": 0.0, "Vzz_axis": "along c (towards a neighbouring Mg)", "isotope": "69Ga", "quadrupole_coupling_size_MHz": 15.7, "highest_NQR_line_MHz": 7.87}}}, "structure": {"cell": {"a": 3.368, "c": 6.145}, "sites": [["Mg", "1a", 0, 0, 0], ["Ag", "2h", 0.5, 0.5, 0.2533], ["Ga", "1b", 0, 0, 0.5]], "relaxed_in": "r²SCAN", "starting_structure": "a calculated one from the Open Quantum Materials Database"}, "ground_state": {"method": "r²SCAN", "program": "dft", "energy_above_hull_meV_per_atom": 42, "magnetic_order": "none"}, "notes_on_the_results": {"notes": ["By Löwdin's projections, Ga's p orbital along the axis of Vzz holds 1.08 electrons, and the two across it 0.81 each on average. These counts move charge from anions to cations, so they compare only between sites with like neighbours, and to about 0.03 electron. In our tests such counts followed large changes of a gradient, but not always those of about 10%.", "At Mg and Ag, a coarser mesh of k-points may change the gradient by up to a quarter, or by 0.04 × 10²¹ V/m² where it is small.", "The remaining notes are on the crystal's structure and ground state.", "Another structure of this formula, one from the Materials Project in space group Fm-3m, lies 34 meV per atom below the crystal."]}, "run_times": {"this_property": ["r²SCAN single point with electric field gradients (4 atoms, 14,400 k-points): 16 s on 16 vCPUs (Intel Xeon).", "r²SCAN single point with electric field gradients (4 atoms, 5,776 k-points): 34 s on 4 vCPUs (Intel Xeon).", "r²SCAN single point (4 atoms, 3,072 k-points): 31 s on 4 vCPUs (Intel Xeon).", "Together these used 8.6 vCPU-minutes."]}}